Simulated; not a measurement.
{"formula": "K3VO2(SO4)2", "space_group": "P2_1", "property": "band gap", "method": {"name": "HSE06, without phonons or spin–orbit coupling, but for the values that name the coupling", "program": "dft"}, "structure": {"cell": {"a": 7.369, "b": 7.23, "c": 10.007, "beta": 104.27}, "sites": [["K", "2a", 0.0128, 0, 0.2333], ["K", "2a", 0.2856, 0.5651, 0.4508], ["K", "2a", 0.4157, 0.2628, 0.0901], ["V", "2a", 0.2497, -0.0112, 0.6462], ["S", "2a", 0.0525, 0.9662, 0.8452], ["S", "2a", 0.4642, 0.2995, 0.7537], ["O", "2a", 0.0572, 0.1334, 0.7586], ["O", "2a", 0.0788, 0.9517, 0.5121], ["O", "2a", 0.1198, 0.0033, 0.9912], ["O", "2a", 0.1294, 0.3751, 0.1923], ["O", "2a", 0.1938, 0.8403, 0.7964], ["O", "2a", 0.3268, 0.2379, 0.6162], ["O", "2a", 0.3611, 0.8499, 0.2794], ["O", "2a", 0.3783, 0.4535, 0.81], ["O", "2a", 0.4224, 0.8598, 0.6267], ["O", "2a", 0.4768, 0.1321, 0.8406]], "relaxed_in": "r²SCAN", "starting_structure": "a calculated one from the Materials Project"}, "values": {"band_gap_eV": 5.26, "gap_type": "direct", "valence_top_at": "Γ", "conduction_bottom_at": "Γ", "least_direct_gap_eV": 5.26, "band_gap_with_spin_orbit_eV": 5.25}, "ground_state": {"method": "r²SCAN", "program": "dft", "energy_above_hull_meV_per_atom": 7, "band_gap_eV": 3.89, "magnetic_order": "none"}, "notes_on_the_results": {"notes": ["The gap with spin–orbit coupling is HSE06's, less the 0.01 eV that the coupling takes from the gap in r²SCAN on this structure."], "on_the_method": {"known_error": "In our tests on 35 oxides of early transition metals to which it gave over 4 eV, HSE06's gap was always wider than the measured one, mostly an edge of absorption, by 1.0 eV on average."}}, "run_times": {"this_property": ["HSE06 single point with band energies (32 atoms, 12 k-points, bands at 8 k-points): 75 s on 16 vCPUs (AMD EPYC).", "r²SCAN+SOC single point with band energies (32 atoms, 24 k-points, with a search for the band edges over many further k-points): 2.3 min on 16 vCPUs (AMD EPYC).", "Together these used 56 vCPU-minutes.", "Of these, the runs added for a study of the band edges with spin–orbit coupling (methods run: r²SCAN+SOC) used 36 vCPU-minutes.", "A calculation may also rest on runs that weren't added for it."]}}